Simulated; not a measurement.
{"formula": "Ca2Au7", "space_group": "Cmcm", "property": "electric field gradients and quadrupole couplings", "method": {"name": "r²SCAN", "program": "dft", "known_error": "These runs use's own PAW data, which differ from the ground state's."}, "notes": ["The gradients are for atoms at rest. Vzz is the tensor's principal value of largest size. A coupling is the size of eQVzz/h, for the isotope's tabulated quadrupole moment Q (Stone, IAEA, INDC(NDS)-0833, 2021). A site's number counts its element's sites in the structure's order.", "Spin–orbit coupling is left out, which can move the gradients at and beside Au. In our tests it moved some heavy elements' by next to nothing, and Bi's in Bi₂Se₃ by over half."], "caution": "Some of these results are doubtful; see the notes after them.", "values": {"sites": {"Ca": {"Vzz_1e21_V_per_m2": 1.17, "asymmetry": 0.6, "isotope": "43Ca", "quadrupole_coupling_size_MHz": 1.16, "highest_NQR_line_MHz": 0.239}, "Au1": {"Vzz_1e21_V_per_m2": 21.4, "asymmetry": 0.93, "Vzz_axis": "along b", "isotope": "197Au", "quadrupole_coupling_size_MHz": 283, "highest_NQR_line_MHz": 160}, "Au2": {"Vzz_1e21_V_per_m2": -25.0, "asymmetry": 0.3, "Vzz_axis": "at 25° to its shortest bond (to Au)", "isotope": "197Au", "quadrupole_coupling_size_MHz": 331, "highest_NQR_line_MHz": 168}, "Au3": {"Vzz_1e21_V_per_m2": -18.7, "asymmetry": 0.56, "Vzz_axis": "towards a neighbouring Au", "isotope": "197Au", "quadrupole_coupling_size_MHz": 247, "highest_NQR_line_MHz": 130}}}, "structure": {"cell": {"a": 9.384, "b": 5.513, "c": 14}, "sites": [["Ca", "8f", 0, 0.1852, 0.1136], ["Au", "4c", 0, 0.6728, 0.25], ["Au", "8g", 0.248, 0.9276, 0.25], ["Au", "16h", 0.1589, 0.3175, 0.573]], "relaxed_in": "r²SCAN", "starting_structure": "a calculated one from the Open Quantum Materials Database"}, "ground_state": {"method": "r²SCAN", "program": "dft", "energy_above_hull_meV_per_atom": 0, "magnetic_order": "none"}, "notes_on_the_results": {"notes": ["By Löwdin's projections in the DFT code, Au1's d orbitals hold 9.70 electrons, and dxy + dx²−y² − (dxz + dyz)/2 − dz² is −0.01, with z along the axis of Vzz; Au2's d orbitals hold 9.73 electrons, and dxy + dx²−y² − (dxz + dyz)/2 − dz² is +0.03, with z along the axis of Vzz; Au3's d orbitals hold 9.74 electrons, and dxy + dx²−y² − (dxz + dyz)/2 − dz² is +0.02, with z along the axis of Vzz. These counts move charge from anions to cations, so they compare only between sites with like neighbours, and to about 0.03 electron. A positive imbalance makes Vzz more positive, but uneven p orbitals, which aren't counted, often outweigh it.", "The gradient at Au1, Au2 and Au3 is less sure than the known error says. Those of linear gold(I) were 11 to 38% too small, and those of square-planar gold(III) up to 1.9 mm/s off, most of all where the measured one is near zero.", "At Ca, a coarser mesh of k-points may change the gradient by up to a quarter, or by 0.04 × 10²¹ V/m² where it is small.", "Where the asymmetry is near 1, Vzz's sign and axis say little."]}, "run_times": {"this_property": ["r²SCAN single point with electric field gradients (18 atoms, 576 k-points): 76 s on 16 vCPUs (Intel Xeon).", "r²SCAN single point with electric field gradients on a coarser k-mesh as a check (18 atoms, 240 k-points): 2.2 min on 4 vCPUs (Intel Xeon).", "r²SCAN single point (18 atoms, 240 k-points): 39 s on 16 vCPUs (Intel Xeon).", "Together these used 39 vCPU-minutes."]}}